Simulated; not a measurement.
{"series": "Wet etching by Cl₂, as an oxidant, with 3 further water molecules: Si(SiH₃)–SiH₃, with H or OH on the centre", "what_changes": "the number of OH groups on the centre", "about": "These values are gathered from the members' own records, and the series may have further members that aren't given here. A pair of members is compared in the methods that have both. The methods disagree on it if two put it in opposite orders, each by more than any stated margin, and it's otherwise too close to tell if one is within that margin. Signs are counted likewise. A percentage is null where the mean size is within the margin. Agreement between methods doesn't show that they're right.", "quantities": [{"quantity": "the free-energy barrier at 25 °C, in kJ/mol, as the largest rise from the separate reactants, their complex or an intermediate", "methods_and_checks": ["Each cluster is a free molecule, whose name gives the bond that breaks after a dash, or as atoms 1 and 2 of its SMILES, and one step's rate isn't a film's etch rate. The functionals' values are def2-TZVPD single points by PySCF 2.15.1, in SMD water unless another continuum is named, on B3LYP-D4's structures, which a learned potential proposed, and with B3LYP-D4's vibrations. Any CCSD(T) is Psi4 1.11's DLPNO, with MP2's correction to the basis limit and ωB97M-V's solvation. The separate reactants are the cluster alone, and the etchant with its waters, each at 1 mol/L but for water, which is pure. Every method's barrier is along the path whose top is the lowest found by ωB97M-V, though it may start from a minimum beside that path, and every method's highest free energy is on that same path, which needn't be the lowest by the other methods. These calculations missed their check against measurements. ωB97M-V's barriers are 13 kJ/mol (17%) off on average for molecules in water, and order 49 of 53 clearly different pairs rightly, but its differences are about as far off as the measured ones are large. Against films' etch rates it's 27 kJ/mol (30%) off for Si, Ge and their compounds, and 44 (54%) too low for metals' oxides. It orders only 24 of 35 clear pairs of films rightly, and wrongly makes nitride faster than silica in dilute HF, and Ge slower than Si in H₂O₂.", "The products' complex is the lowest oxidised form that was found, which may lie further steps beyond the last saddle."], "members": [{"member": "SiH₂(SiH₃)–SiH₃", "note": "Oxidation in one step.", "ωB97M-V": 101.6, "PBE0-D3(BJ)": 86.0, "r²SCAN-D4": 78.8, "LC-ωPBE-D3(BJ)": 113.3, "CCSD(T)": 103.2, "ωB97M-V in C-PCM": 106.2}, {"member": "Si(SiH₃)(OH)₂–SiH₃", "note": "Oxidation in one step.", "ωB97M-V": 68.9, "PBE0-D3(BJ)": 48.0, "r²SCAN-D4": 36.6, "LC-ωPBE-D3(BJ)": 79.5, "CCSD(T)": 70.3, "ωB97M-V in C-PCM": 72.0}], "agreement": {"margin": 4.0, "all methods": {"on_each_member's_sign": {"agree": 2, "disagree": 0}, "on_each_pair's_order": {"agree": 1, "disagree": 0}}, "PBE0-D3(BJ) against ωB97M-V": {"on_each_member's_sign": {"agree": 2, "disagree": 0}, "on_each_pair's_order": {"agree": 1, "disagree": 0}, "mean_difference": -18.2, "mean_absolute_difference_as_percent_of_the_mean_size": 21.4, "mean_absolute_difference_in_changes_between_members_as_percent_of_their_mean_size": 16.2}, "r²SCAN-D4 against ωB97M-V": {"on_each_member's_sign": {"agree": 2, "disagree": 0}, "on_each_pair's_order": {"agree": 1, "disagree": 0}, "mean_difference": -27.6, "mean_absolute_difference_as_percent_of_the_mean_size": 32.3, "mean_absolute_difference_in_changes_between_members_as_percent_of_their_mean_size": 29.1}, "LC-ωPBE-D3(BJ) against ωB97M-V": {"on_each_member's_sign": {"agree": 2, "disagree": 0}, "on_each_pair's_order": {"agree": 1, "disagree": 0}, "mean_difference": 11.1, "mean_absolute_difference_as_percent_of_the_mean_size": 13.1, "mean_absolute_difference_in_changes_between_members_as_percent_of_their_mean_size": 3.4}, "CCSD(T) against ωB97M-V": {"on_each_member's_sign": {"agree": 2, "disagree": 0}, "on_each_pair's_order": {"agree": 1, "disagree": 0}, "mean_difference": 1.5, "mean_absolute_difference_as_percent_of_the_mean_size": 1.8, "mean_absolute_difference_in_changes_between_members_as_percent_of_their_mean_size": 0.6}, "ωB97M-V in C-PCM against ωB97M-V": {"on_each_member's_sign": {"agree": 2, "disagree": 0}, "on_each_pair's_order": {"agree": 1, "disagree": 0}, "mean_difference": 3.85, "mean_absolute_difference_as_percent_of_the_mean_size": 4.5, "mean_absolute_difference_in_changes_between_members_as_percent_of_their_mean_size": 4.6}}}, {"quantity": "the path's highest free energy above the separate reactants at 25 °C, in kJ/mol", "methods_and_checks": ["Each cluster is a free molecule, whose name gives the bond that breaks after a dash, or as atoms 1 and 2 of its SMILES, and one step's rate isn't a film's etch rate. The functionals' values are def2-TZVPD single points by PySCF 2.15.1, in SMD water unless another continuum is named, on B3LYP-D4's structures, which a learned potential proposed, and with B3LYP-D4's vibrations. Any CCSD(T) is Psi4 1.11's DLPNO, with MP2's correction to the basis limit and ωB97M-V's solvation. The separate reactants are the cluster alone, and the etchant with its waters, each at 1 mol/L but for water, which is pure. Every method's barrier is along the path whose top is the lowest found by ωB97M-V, though it may start from a minimum beside that path, and every method's highest free energy is on that same path, which needn't be the lowest by the other methods. These calculations missed their check against measurements. ωB97M-V's barriers are 13 kJ/mol (17%) off on average for molecules in water, and order 49 of 53 clearly different pairs rightly, but its differences are about as far off as the measured ones are large. Against films' etch rates it's 27 kJ/mol (30%) off for Si, Ge and their compounds, and 44 (54%) too low for metals' oxides. It orders only 24 of 35 clear pairs of films rightly, and wrongly makes nitride faster than silica in dilute HF, and Ge slower than Si in H₂O₂.", "The products' complex is the lowest oxidised form that was found, which may lie further steps beyond the last saddle."], "members": [{"member": "SiH₂(SiH₃)–SiH₃", "ωB97M-V": 101.6, "PBE0-D3(BJ)": 86.0, "r²SCAN-D4": 78.8, "LC-ωPBE-D3(BJ)": 113.3, "CCSD(T)": 103.2, "ωB97M-V in C-PCM": 106.2}, {"member": "Si(SiH₃)(OH)₂–SiH₃", "ωB97M-V": 68.9, "PBE0-D3(BJ)": 48.0, "r²SCAN-D4": 36.6, "LC-ωPBE-D3(BJ)": 79.5, "CCSD(T)": 70.3, "ωB97M-V in C-PCM": 72.0}], "agreement": {"margin": 4.0, "all methods": {"on_each_member's_sign": {"agree": 2, "disagree": 0}, "on_each_pair's_order": {"agree": 1, "disagree": 0}}, "PBE0-D3(BJ) against ωB97M-V": {"on_each_member's_sign": {"agree": 2, "disagree": 0}, "on_each_pair's_order": {"agree": 1, "disagree": 0}, "mean_difference": -18.2, "mean_absolute_difference_as_percent_of_the_mean_size": 21.4, "mean_absolute_difference_in_changes_between_members_as_percent_of_their_mean_size": 16.2}, "r²SCAN-D4 against ωB97M-V": {"on_each_member's_sign": {"agree": 2, "disagree": 0}, "on_each_pair's_order": {"agree": 1, "disagree": 0}, "mean_difference": -27.6, "mean_absolute_difference_as_percent_of_the_mean_size": 32.3, "mean_absolute_difference_in_changes_between_members_as_percent_of_their_mean_size": 29.1}, "LC-ωPBE-D3(BJ) against ωB97M-V": {"on_each_member's_sign": {"agree": 2, "disagree": 0}, "on_each_pair's_order": {"agree": 1, "disagree": 0}, "mean_difference": 11.1, "mean_absolute_difference_as_percent_of_the_mean_size": 13.1, "mean_absolute_difference_in_changes_between_members_as_percent_of_their_mean_size": 3.4}, "CCSD(T) against ωB97M-V": {"on_each_member's_sign": {"agree": 2, "disagree": 0}, "on_each_pair's_order": {"agree": 1, "disagree": 0}, "mean_difference": 1.5, "mean_absolute_difference_as_percent_of_the_mean_size": 1.8, "mean_absolute_difference_in_changes_between_members_as_percent_of_their_mean_size": 0.6}, "ωB97M-V in C-PCM against ωB97M-V": {"on_each_member's_sign": {"agree": 2, "disagree": 0}, "on_each_pair's_order": {"agree": 1, "disagree": 0}, "mean_difference": 3.85, "mean_absolute_difference_as_percent_of_the_mean_size": 4.5, "mean_absolute_difference_in_changes_between_members_as_percent_of_their_mean_size": 4.6}}}, {"quantity": "the free energy of the whole reaction with the neutral reagent, between separate molecules with no explicit water at 25 °C, in kJ/mol", "methods_and_checks": ["Each cluster is a free molecule, whose name gives the bond that breaks after a dash, or as atoms 1 and 2 of its SMILES, and one step's rate isn't a film's etch rate. The functionals' values are def2-TZVPD single points by PySCF 2.15.1, in SMD water unless another continuum is named, on B3LYP-D4's structures, which a learned potential proposed, and with B3LYP-D4's vibrations. Any CCSD(T) is Psi4 1.11's DLPNO, with MP2's correction to the basis limit and ωB97M-V's solvation. The separate reactants are the cluster alone, and the etchant with its waters, each at 1 mol/L but for water, which is pure.", "Against eight measured equilibria, ωB97M-V's net reactions are 28 kJ/mol (109%) too favourable for the four in which HF replaces a borate's OH, and 6 (47%) off on average for the rest."], "members": [{"member": "SiH₂(SiH₃)–SiH₃", "ωB97M-V": -355.1, "PBE0-D3(BJ)": -337.9, "r²SCAN-D4": -347.9, "LC-ωPBE-D3(BJ)": -350.8, "CCSD(T)": -352.6, "ωB97M-V in C-PCM": -352.6}, {"member": "Si(SiH₃)(OH)₂–SiH₃", "ωB97M-V": -395.7, "PBE0-D3(BJ)": -378.1, "r²SCAN-D4": -390.3, "LC-ωPBE-D3(BJ)": -391.1, "CCSD(T)": -393.2, "ωB97M-V in C-PCM": -393.9}], "agreement": {"margin": 4.0, "all methods": {"on_each_member's_sign": {"agree": 2, "disagree": 0}, "on_each_pair's_order": {"agree": 1, "disagree": 0}}, "PBE0-D3(BJ) against ωB97M-V": {"on_each_member's_sign": {"agree": 2, "disagree": 0}, "on_each_pair's_order": {"agree": 1, "disagree": 0}, "mean_difference": 17.4, "mean_absolute_difference_as_percent_of_the_mean_size": 4.6, "mean_absolute_difference_in_changes_between_members_as_percent_of_their_mean_size": 1.0}, "r²SCAN-D4 against ωB97M-V": {"on_each_member's_sign": {"agree": 2, "disagree": 0}, "on_each_pair's_order": {"agree": 1, "disagree": 0}, "mean_difference": 6.3, "mean_absolute_difference_as_percent_of_the_mean_size": 1.7, "mean_absolute_difference_in_changes_between_members_as_percent_of_their_mean_size": 4.4}, "LC-ωPBE-D3(BJ) against ωB97M-V": {"on_each_member's_sign": {"agree": 2, "disagree": 0}, "on_each_pair's_order": {"agree": 1, "disagree": 0}, "mean_difference": 4.45, "mean_absolute_difference_as_percent_of_the_mean_size": 1.2, "mean_absolute_difference_in_changes_between_members_as_percent_of_their_mean_size": 0.7}, "CCSD(T) against ωB97M-V": {"on_each_member's_sign": {"agree": 2, "disagree": 0}, "on_each_pair's_order": {"agree": 1, "disagree": 0}, "mean_difference": 2.5, "mean_absolute_difference_as_percent_of_the_mean_size": 0.7, "mean_absolute_difference_in_changes_between_members_as_percent_of_their_mean_size": 0.0}, "ωB97M-V in C-PCM against ωB97M-V": {"on_each_member's_sign": {"agree": 2, "disagree": 0}, "on_each_pair's_order": {"agree": 1, "disagree": 0}, "mean_difference": 2.15, "mean_absolute_difference_as_percent_of_the_mean_size": 0.6, "mean_absolute_difference_in_changes_between_members_as_percent_of_their_mean_size": 1.7}}}]}